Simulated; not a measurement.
{"formula": "BaSrAuGe3", "space_group": "Fmmm", "property": "Mössbauer parameters", "of": {"nucleus": "197Au"}, "method": {"name": "r²SCAN", "program": "dft", "known_error": "Those of linear gold(I) were 11 to 38% too small, and those of square-planar gold(III) up to 1.9 mm/s off, most of all where the measured one is near zero."}, "notes": ["Spin–orbit coupling is left out, which can move the gradients at and beside Au. In our tests it moved some heavy elements' by next to nothing, and Bi's in Bi₂Se₃ by over half.", "The line was fitted to shifts from −1.47 to +2.45 mm/s, so one outside that range may be further off."], "structure": {"cell": {"a": 8.739, "b": 9.605, "c": 15.154}, "sites": [["Ba", "8f", 0.25, 0.25, 0.25], ["Sr", "8h", 0, 0.2468, 0], ["Au", "8i", 0, 0, 0.3366], ["Ge", "8i", 0, 0, 0.164], ["Ge", "16n", 0.248, 0, 0.0811]], "relaxed_in": "r²SCAN", "starting_structure": "a calculated one from the Open Quantum Materials Database"}, "values": {"sites": {"Au": {"isomer_shift_mm_per_s": null, "quadrupole_splitting_mm_per_s": 3.25, "Vzz_1e21_V_per_m2": 30.5, "asymmetry": 0.16, "Vzz_axis": "along b"}}}, "ground_state": {"method": "r²SCAN", "program": "dft", "energy_above_hull_meV_per_atom": 14, "magnetic_order": "none"}, "notes_on_the_results": {"notes": ["The parameters are for atoms at rest. Velocities are for the γ ray of 77.3 keV. The splitting has the sign of eQVzz, for the ground level's tabulated quadrupole moment Q of +547 mb (Stone, IAEA, INDC(NDS)-0833, 2021).", "At Au the isomer shift comes out as +3.49 mm/s.", "By Löwdin's projections in the DFT code, Au's d orbitals hold 9.61 electrons, and dxy + dx²−y² − (dxz + dyz)/2 − dz² is −0.05, with z along the axis of Vzz. These counts move charge from anions to cations, so they compare only between sites with like neighbours, and to about 0.03 electron. A positive imbalance makes Vzz more positive, but uneven p orbitals, which aren't counted, often outweigh it.", "The isomer shift is against a source in Pt, from the density at the nucleus by a straight line that is fitted to the measured shifts of 12 sites. It misses those by nearly a fifth of their range, so the shift isn't given as a value.", "The remaining notes are on the crystal's structure and ground state.", "Another structure of this formula, one from OQMD in space group Fmmm too but with its atoms arranged differently, lies 11 meV per atom below the crystal."]}, "run_times": {"this_property": ["r²SCAN single point with electric field gradients (12 atoms, 600 k-points): 2.4 min on 4 vCPUs (Intel Xeon).", "r²SCAN single point with electric field gradients on a coarser k-mesh as a check (12 atoms, 288 k-points): 52 s on 4 vCPUs (Intel Xeon).", "r²SCAN single point (12 atoms, 288 k-points): 20 s on 16 vCPUs (Intel Xeon).", "Together these used 18 vCPU-minutes."]}}